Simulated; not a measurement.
{"formula": "ScNbPt2Sn2", "space_group": "Pmn2_1", "property": "dielectric response", "method": {"name": "r²SCAN perturbation theory, at 0 K", "program": "dft"}, "notes": ["In our tests on crystals that have gaps under 1.5 eV and no Pb or Bi, the electronic permittivity was up to 40% off.", "The indices and the reflectance, at normal incidence, hold well below the gap and above the vibrations, and the polarisability is by Clausius and Mossotti's relation. A single permittivity is a mean over directions, and the single index and the reflectance follow from the mean electronic permittivity. The principal indices are listed lowest first, and the birefringence is their spread.", "Tensors have x along a and y in the plane of a and b, and a Born tensor is that of the atom at its site's listed position, with a row for each direction of the field. An element's sites are numbered in the structure's order.", "The listed frequencies are harmonic, at Γ and transverse, with each degenerate set given once. Stability away from Γ wasn't calculated.", "The static permittivity is for a cell that keeps its shape, so it leaves out any part from a piezoelectric strain.", "The values leave out spin–orbit coupling.", "The remaining notes are on the crystal's structure and ground state.", "In an intermetallic compound, boride, carbide or silicide of a transition metal, the gap in r²SCAN can be too wide as well as too narrow."], "caution": "Some of these results are doubtful; see the notes after them.", "values": {"static_permittivity": 22.3, "electronic_permittivity": 17.5, "ionic_permittivity": 4.8, "refractive_index": 4.19, "principal_refractive_indices": [4.171, 4.18, 4.212], "birefringence": 0.041, "reflectance_below_the_gap": 0.378, "electronic_polarisability_Å3_per_formula_unit": 25.2, "static_permittivity_tensor": [[22.4, 0, 0], [0, 22.5, 0], [0, 0, 22.1]], "electronic_permittivity_tensor": [[17.7, 0, 0], [0, 17.4, 0], [0, 0, 17.5]], "born_charges_e": [{"site": "Sc", "mean": 2.58, "tensor": [[2.34, 0, 0], [0, 3.0, -0.25], [0, 0.01, 2.39]]}, {"site": "Nb", "mean": 2.5, "tensor": [[2.98, 0, 0], [0, 1.86, 0.2], [0, -0.07, 2.68]]}, {"site": "Pt1", "mean": -4.3, "tensor": [[-4.39, 0, 0], [0, -4.01, 0.68], [0, 0.27, -4.51]]}, {"site": "Pt2", "mean": -3.86, "tensor": [[-3.88, 0, 0], [0, -4.06, -0.42], [0, -0.06, -3.63]]}, {"site": "Sn1", "mean": 1.55, "tensor": [[1.7, 0, 0], [0, 1.62, 0.29], [0, 0.16, 1.33]]}, {"site": "Sn2", "mean": 1.53, "tensor": [[1.25, 0, 0], [0, 1.59, -0.29], [0, -0.21, 1.75]]}], "infrared_active_frequencies_cm-1": [77, 87, 87, 98, 117, 119, 123, 135, 141, 149, 150, 157, 165, 171, 174, 177, 177, 189, 199, 210, 225, 226, 233, 235, 242, 247, 262], "permittivity_that_each_adds": [0.0, 0.03, 0.15, 0.01, 0.02, 0.0, 0.0, 0.01, 0.02, 0.02, 0.02, 0.02, 0.52, 0.35, 0.68, 0.25, 0.37, 0.57, 0.49, 0.6, 0.05, 0.17, 0.28, 0.08, 0.01, 0.05, 0.04], "other_optical_frequencies_cm-1": [76, 97, 146, 164, 200, 245], "highest_polar_longitudinal_frequency_cm-1": 263}, "structure": {"cell": {"a": 4.45, "b": 8.914, "c": 6.298}, "sites": [["Sc", "2a", 0, 0.1229, 0], ["Nb", "2a", 0, 0.6254, 0.009], ["Pt", "2a", 0, 0.3842, 0.2664], ["Pt", "2a", 0, 0.865, 0.2437], ["Sn", "2a", 0, 0.1219, 0.4953], ["Sn", "2a", 0, 0.6292, 0.5146]], "relaxed_in": "r²SCAN", "starting_structure": "a calculated one from the Open Quantum Materials Database"}, "ground_state": {"method": "r²SCAN", "program": "dft", "energy_above_hull_meV_per_atom": 14, "magnetic_order": "none"}, "notes_on_the_results": {"notes": ["The k-mesh may be coarse for the vibrations. It wasn't refined further, since a small error in their forces would change the static permittivity by under 4%.", "The least direct gap is only 0.98 eV in r²SCAN, whose gaps are usually too narrow, so the electronic permittivity and the figures that grow with it may be too large. In our tests r²SCAN's ε∞ was 7% above measurement in GaAs, but 29% in Cu₂O, whose band edge has d states.", "Of the 4.80 that the ions add to the mean permittivity, 0.68 comes from the vibration at 174 cm⁻¹ (kinetic energy 62% Sn and 37% Pt), 0.60 from that at 210 cm⁻¹ (54% Nb, 21% Sc and 15% Pt) and 0.57 from that at 189 cm⁻¹ (56% Nb, 30% Pt and 13% Sn). The lowest vibration that adds 0.1 or more is at 87 cm⁻¹ (54% Pt and 36% Sn), and adds 0.15. The polar vibrations' mean frequency, weighted by what each adds and taken over inverse squares, is 176 cm⁻¹.", "The lowest optical vibration's kinetic energy is 68% Pt and 26% Sn, and the highest one's 75% Sc and 17% Sn.", "The remaining notes are on the crystal's structure and ground state.", "The crystal lies 14 meV per atom above another structure of this formula, one from our own calculations in space group I-42d."], "on_the_method": {"known_error": "In our tests against measurements, in r²SCAN, electronic permittivities over 5, in transition metals' compounds, were typically 16% too high (12 crystals), and static ones from 20 to 40 were 16% off (20, mostly measured at room temperature)."}}, "run_times": {"this_property": ["r²SCAN DFPT Γ-point phonons, permittivity and Born charges with their ground state (12 atoms, 96 k-points, further k-points of its own for the field's response): 2.0 min on 16 vCPUs (Intel Xeon)."]}}